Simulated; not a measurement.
{"property": "hyperfine couplings of a paramagnetic defect, as ESR and ENDOR would see them", "host": "monoclinic ZrO₂", "formula": "ZrO2", "defect": "Ga on a site of Zr next to Ge on a site of Zr", "symbol": "Ga_Zr–Ge_Zr", "charge": 0, "spin_S": "1/2", "method": "Every coupling is calculated by DFT, and not measured, in the plane-wave PAW program VASP 6.6.1 (a patched build), with the tensors as in Szász, Hornos, Marsman and Gali (Phys. Rev. B 88, 075202). Each is under its method's name: the screened hybrid HSE06; DD-PBE0, an unscreened hybrid with a share of 1/ε∞ = 0.206 of exact exchange (with ε∞ from r²SCAN in our DFT code); the meta-GGA r²SCAN; or the GGA PBEsol. With less exact exchange a trapped carrier tends to spread further. The cell has 144 sites, on r²SCAN's lattice from our DFT code, with the Γ point alone, a cutoff of 405 eV and the PAW files Ga_d_GW, Ge_d_GW, O and Zr_sv_GW. The starting structure and the spin came from an earlier search over sites, shapes and spins, in r²SCAN and HSE06 in our DFT code. HSE06 relaxed it at that spin, aiming at forces under 0.05 eV/Å. Each method was then made self-consistent at that one structure and spin, from HSE06's orbitals. The contact term includes VASP's perturbative term for the core's polarisation at O, which VASP finds with a GGA's potential in every method. It leaves out the frozen core's polarisation at Ga, Ge and Zr. The calculation is scalar-relativistic, with no spin–orbit coupling, and so has no g shift and no orbital term. It has no vibrations either. Nuclear spins, moments and abundances are from EasySpin's table, after Stone (IAEA INDC(NDS)-0658 and 0650).", "lab_check": "For nuclei other than transition-metal guests' own, the method passed its check against 73 measured couplings of 45 centres: HSE06's median error in a coupling's size was 7%, with 65 within 30%. DD-PBE0's was 7%, r²SCAN's 10% and PBEsol's 19%. HSE06's median error in 16 measured quadrupole couplings' sizes was 8%, and 58 of 71 centres had the point group of their source's model. Signs weren't checked, and many of the measured values were read from abstracts or from others' tables. Another 8 measured centres have no finished calculation.", "known_error": "In tests in HSE06 on a few centres, the largest coupling of the atom with the most spin changed by up to 7% in a cell twice as large (5 centres, in SiC, AlN, Si₃N₄ and HfO₂), by up to 3% with a higher cutoff and finer grids (9 centres), and by under 1% when relaxed further (10). In the first two of those tests, weaker couplings changed by up to 11% and 6%. All of those were at the Γ point. For five more centres in smaller cells of InGaZnO₄, In₂O₃ and ZnO, three of them at a mean-value point, the higher cutoff and finer grids changed none by over 4%. In narrower gaps the spin reaches further, and the errors are larger: for Se⁺ in Si, in PBEsol, 512 sites on a mesh changed the nearest Si's coupling by about 20%, and a weaker one by over a factor of two. Each PAW file was tested on a few small radicals or free ions, against all-electron X2C in PySCF in the same functional, with the coupling's operator by our own code. Each isotope below has VASP's error in a for the worst test with s-like spin, and for the worst with pure p or d spin, whose a comes from polarisation alone, where there was such a test. Those errors are percentages of the all-electron HSE06 value, and a positive one lies on the side away from zero. With p or d spin, much of r²SCAN's and PBEsol's difference from HSE06 in a is this error in the core's treatment, so b and the atoms' spins compare the functionals more fairly. The field gradients weren't tested in that way. Quadrupole couplings of B, Zn, Ga, Ge and In may be somewhat off. Searching 61 defects again, with three times the random moves, found a lower state at 7 of their 183 stable charges (4%).", "definitions": "Couplings are for H = S·A·I, with the state's whole spin S, and include the sign of the isotope's magnetic moment. The isotropic part a is the contact term. The axial part b is half of the dipolar principal value of largest size, so an axial tensor has a + 2b along its axis and a − b across it. At g = 2, 28.0 MHz splits a line by 1 mT. Vzz is the electric field gradient's principal value of largest size, and η is |Vxx − Vyy|/|Vzz|. In the methods other than HSE06, b and Vzz are from the principal values whose axes lie nearest to HSE06's. An atom's spin is the net spin, in electrons, of all the space that is nearer to it than to any other atom, so a vacancy's is shared among its neighbours. The parts by angular momentum are those within its PAW sphere, which misses much of a diffuse orbital and can take in some of a neighbour's. Places are in Å from the defect's middle. They and the axes are in the Cartesian frame of the primitive cell below. A small v is a vacancy.", "notes": ["The search met a lower state, at this charge or another, in which the host had rearranged further or another defect had formed. That state wasn't taken as a start.", "A small a of Zr is rough, and wasn't used in finding the point group. The couplings were calculated with VASP's fine grid doubled. "], "structure_in_HSE06": {"in_words": "One Ga lies on a 7-fold site of Zr, with 6 O at 1.89 to 2.46 Å. One Ge lies 0.32 Å from a 7-fold site of Zr, with 6 O at 1.87 to 2.00 Å. Those two atoms are 3.96 Å apart.", "atoms_as_element_x_y_z_spin": ["Ga -0.26 -1.20 1.55 -0.01", "Ge 0.26 1.20 -1.55 -0.01", "O -1.33 2.18 -1.66 0.01", "O -0.63 -0.20 -0.67 0.60", "O -1.75 -2.20 0.96 0.00", "O -1.30 0.27 2.15 0.00", "O 1.21 -0.39 0.64 0.37", "O 1.01 2.18 -0.08 0.00", "O 0.53 -2.54 2.72 0.00", "O -0.44 0.43 -3.20 0.01", "O 1.74 0.04 -2.11 0.00", "O 1.32 2.56 -2.55 0.00", "O 1.08 0.02 3.19 0.01", "O 1.06 -2.91 0.04 0.00"]}, "spin_on_all_atoms_by_element": {"HSE06": {"Ga": -0.01, "Ge": -0.01, "O": 1.02, "Zr": -0.01}, "DD-PBE0": {"Ga": -0.01, "Ge": -0.01, "O": 1.02, "Zr": -0.01}, "r²SCAN": {"Ga": -0.01, "Ge": -0.01, "O": 1.02, "Zr": -0.01}, "PBEsol": {"Ga": -0.01, "Ge": -0.01, "O": 1.01, "Zr": 0.0}}, "isotopes": {"⁶⁹Ga": {"I": "3/2", "γ/2π_MHz/T": 10.248, "Q_barn": 0.171, "natural_abundance_percent": 60.108, "tests_on_radicals": {"with s-like spin": {"all_electron_a_in_HSE06_MHz": 1783, "VASP's_error_percent": {"HSE06": -1, "r²SCAN": -3, "PBEsol": 0}}, "with pure p spin": {"all_electron_a_in_HSE06_MHz": -310, "VASP's_error_percent": {"HSE06": 22, "r²SCAN": 31, "PBEsol": 5}}, "VASP's_error_in_b_in_HSE06_percent": -2}}, "⁷³Ge": {"I": "9/2", "γ/2π_MHz/T": -1.49, "Q_barn": -0.19, "natural_abundance_percent": 7.73, "tests_on_radicals": {"with s-like spin": {"all_electron_a_in_HSE06_MHz": -209, "VASP's_error_percent": {"HSE06": -3, "r²SCAN": -4, "PBEsol": 0}}, "with pure p spin": {"all_electron_a_in_HSE06_MHz": -60.2, "VASP's_error_percent": {"HSE06": -12, "r²SCAN": -18, "PBEsol": 1}}, "VASP's_error_in_b_in_HSE06_percent": -1}}, "¹⁷O": {"I": "5/2", "γ/2π_MHz/T": -5.774, "Q_barn": -0.0256, "natural_abundance_percent": 0.038, "tests_on_radicals": {"with s-like spin": {"all_electron_a_in_HSE06_MHz": -275, "VASP's_error_percent": {"HSE06": 3, "r²SCAN": 15, "PBEsol": 6}}, "with pure p spin": {"all_electron_a_in_HSE06_MHz": -58.8, "VASP's_error_percent": {"HSE06": 5, "r²SCAN": 69, "PBEsol": 19}}, "VASP's_error_in_b_in_HSE06_percent": 2}}, "⁹¹Zr": {"I": "5/2", "γ/2π_MHz/T": -3.975, "Q_barn": -0.176, "natural_abundance_percent": 11.22, "tests_on_radicals": {"with pure d spin": {"all_electron_a_in_HSE06_MHz": 241, "VASP's_error_percent": {"HSE06": 16, "r²SCAN": 58}}, "with s-like spin": {"all_electron_a_in_HSE06_MHz": -255, "VASP's_error_percent": {"HSE06": -12, "r²SCAN": -9, "PBEsol": -10}}, "VASP's_error_in_b_in_HSE06_percent": 0}}}, "about_the_shells": "No symmetry was imposed on the runs. The approximate point group has those of the crystal's operations that keep the nearby atoms within 0.07 Å (0.2 Å in a flexible network, if its bonds match), and the main spins and their couplings within 15%, in HSE06 or on a mesh if one was run. Spins and tensors are averaged over it, since the supercell and its k-point often have less symmetry than the defect. Where they split like nuclei by more than that, the group found is too low. A shell is the nuclei of one element that lie about as far from the defect's middle and whose principal values match within about 5% of the largest, by symmetry or by chance. Its values are their mean, and its place, neighbours and axis are those of one of them. Only the defect's own atoms, those with the most spin and the most strongly coupled are given, and none that lies nearly as close to the defect's image in the next cell. The values are for one frozen structure, whose spin can be gathered on fewer atoms than ESR finds. A real centre that hops or tunnels between like distortions shows their average, and one on another of the host's sites may differ.", "approximate_point_group": "C1", "shells": [{"nucleus": "⁶⁹Ga", "count": 1, "role": "the defect's own", "place_Å": "-0.26 -1.20 1.55", "from_the_nearest_atom_with_the_most_spin_Å": 2.46, "neighbours": "4 O at 1.89 to 1.94 Å", "spin_on_each_atom": {"HSE06": -0.01, "DD-PBE0": -0.009, "r²SCAN": -0.009, "PBEsol": -0.006}, "spin_in_its_sphere_in_HSE06": {"s": -0.004, "p": -0.007, "d": -0.001}, "isotropic_a_MHz": {"HSE06": -68.3, "DD-PBE0": -65.0, "r²SCAN": -64.3, "PBEsol": -55.7}, "axial_b_MHz": {"HSE06": -1.81, "DD-PBE0": -1.63, "r²SCAN": -1.5, "PBEsol": -0.93}, "principal_values_in_HSE06_MHz": [-72.0, -67.3, -65.7], "axis_of_b_in_HSE06": "-0.27 -0.33 0.90", "quadrupole_coupling_eQVzz/h_MHz": {"HSE06": 32.3, "DD-PBE0": 32.3, "r²SCAN": 32.0, "PBEsol": 31.6}, "η_in_HSE06": 0.39}, {"nucleus": "⁷³Ge", "count": 1, "role": "the defect's own", "place_Å": "0.26 1.20 -1.55", "from_the_nearest_atom_with_the_most_spin_Å": 1.88, "neighbours": "6 O at 1.87 to 2.00 Å", "spin_on_each_atom": {"HSE06": -0.008, "DD-PBE0": -0.008, "r²SCAN": -0.008, "PBEsol": -0.006}, "spin_in_its_sphere_in_HSE06": {"s": -0.004, "p": -0.006}, "isotropic_a_MHz": {"HSE06": 11.2, "DD-PBE0": 10.7, "r²SCAN": 11.0, "PBEsol": 10.3}, "axial_b_MHz": {"HSE06": 0.27, "DD-PBE0": 0.24, "r²SCAN": 0.27, "PBEsol": 0.19}, "principal_values_in_HSE06_MHz": [11.7, 11.0, 10.9], "axis_of_b_in_HSE06": "0.36 0.74 -0.56", "quadrupole_coupling_eQVzz/h_MHz": {"HSE06": -11.8, "DD-PBE0": -11.5, "r²SCAN": -10.8, "PBEsol": -10.2}, "η_in_HSE06": 0.14}, {"nucleus": "¹⁷O", "count": 1, "role": "the one with the most spin in HSE06", "place_Å": "-0.63 -0.20 -0.67", "neighbours": "1 Ge at 1.88 Å and 1 Zr at 2.37 Å", "spin_on_each_atom": {"HSE06": 0.604, "DD-PBE0": 0.589, "r²SCAN": 0.561, "PBEsol": 0.507}, "spin_in_its_sphere_in_HSE06": {"s": 0.013, "p": 0.507}, "isotropic_a_MHz": {"HSE06": -74.4, "DD-PBE0": -68.7, "r²SCAN": -98.9, "PBEsol": -48.2}, "core's_part_of_a_in_HSE06_MHz": 81.6, "axial_b_MHz": {"HSE06": -94.5, "DD-PBE0": -92.1, "r²SCAN": -87.9, "PBEsol": -76.9}, "principal_values_in_HSE06_MHz": [-263, 21.0, 19.1], "axis_of_b_in_HSE06": "0.73 -0.25 0.64", "quadrupole_coupling_eQVzz/h_MHz": {"HSE06": 10.0, "DD-PBE0": 9.8, "r²SCAN": 9.25, "PBEsol": 8.62}, "η_in_HSE06": 0.8}, {"nucleus": "¹⁷O", "count": 1, "place_Å": "1.21 -0.39 0.64", "from_the_nearest_atom_with_the_most_spin_Å": 2.26, "neighbours": "1 Ga at 1.91 Å and 2 Zr at 2.21 to 2.25 Å", "spin_on_each_atom": {"HSE06": 0.371, "DD-PBE0": 0.377, "r²SCAN": 0.383, "PBEsol": 0.382}, "spin_in_its_sphere_in_HSE06": {"s": 0.011, "p": 0.318}, "isotropic_a_MHz": {"HSE06": -66.9, "DD-PBE0": -62.9, "r²SCAN": -81.7, "PBEsol": -46.7}, "core's_part_of_a_in_HSE06_MHz": 52.0, "axial_b_MHz": {"HSE06": -60.8, "DD-PBE0": -61.5, "r²SCAN": -61.9, "PBEsol": -59.4}, "principal_values_in_HSE06_MHz": [-188, -6.34, -5.79], "axis_of_b_in_HSE06": "0.75 -0.21 0.63", "quadrupole_coupling_eQVzz/h_MHz": {"HSE06": -4.84, "DD-PBE0": -4.84, "r²SCAN": -4.71, "PBEsol": -4.34}, "η_in_HSE06": 0.67}, {"nucleus": "⁹¹Zr", "count": 1, "place_Å": "-2.55 -1.57 -0.87", "from_the_nearest_atom_with_the_most_spin_Å": 2.37, "neighbours": "7 O at 2.02 to 2.37 Å", "spin_on_each_atom": {"HSE06": 0.002, "DD-PBE0": 0.002, "r²SCAN": 0.001, "PBEsol": 0.003}, "spin_in_its_sphere_in_HSE06": {"p": 0.001, "d": -0.001}, "isotropic_a_MHz": {"HSE06": -5.6, "DD-PBE0": -5.84, "r²SCAN": -5.29, "PBEsol": -6.04}, "axial_b_MHz": {"HSE06": -2.25, "DD-PBE0": -2.25, "r²SCAN": -2.2, "PBEsol": -2.27}, "principal_values_in_HSE06_MHz": [-10.1, -3.4, -3.31], "axis_of_b_in_HSE06": "0.80 0.60 0.00", "quadrupole_coupling_eQVzz/h_MHz": {"HSE06": -49.7, "DD-PBE0": -49.3, "r²SCAN": -47.8, "PBEsol": -46.6}, "η_in_HSE06": 0.93}, {"nucleus": "⁹¹Zr", "count": 1, "place_Å": "2.43 -1.59 -0.83", "from_the_nearest_atom_with_the_most_spin_Å": 3.36, "neighbours": "7 O at 2.09 to 2.25 Å", "spin_on_each_atom": {"HSE06": -0.005, "DD-PBE0": -0.004, "r²SCAN": -0.004, "PBEsol": -0.003}, "spin_in_its_sphere_in_HSE06": {"s": -0.001, "d": -0.003}, "isotropic_a_MHz": {"HSE06": 4.54, "DD-PBE0": 4.38, "r²SCAN": 4.58, "PBEsol": 5.13}, "axial_b_MHz": {"HSE06": 0.22, "DD-PBE0": 0.21, "r²SCAN": 0.27, "PBEsol": 0.24}, "principal_values_in_HSE06_MHz": [4.98, 4.47, 4.18], "axis_of_b_in_HSE06": "-0.51 0.67 0.55", "quadrupole_coupling_eQVzz/h_MHz": {"HSE06": -24.1, "DD-PBE0": -24.1, "r²SCAN": -23.7, "PBEsol": -23.7}, "η_in_HSE06": 0.63}, {"nucleus": "⁹¹Zr", "count": 1, "place_Å": "2.01 1.35 1.74", "from_the_nearest_atom_with_the_most_spin_Å": 3.89, "neighbours": "7 O at 2.07 to 2.24 Å", "spin_on_each_atom": {"HSE06": 0.0, "DD-PBE0": 0.0, "r²SCAN": 0.0, "PBEsol": 0.001}, "spin_in_its_sphere_in_HSE06": {"d": -0.001}, "isotropic_a_MHz": {"HSE06": 0.67, "DD-PBE0": 0.73, "r²SCAN": 1.69, "PBEsol": 2.07}, "axial_b_MHz": {"HSE06": -1.18, "DD-PBE0": -1.2, "r²SCAN": -1.2, "PBEsol": -1.23}, "principal_values_in_HSE06_MHz": [2.01, 1.7, -1.7], "axis_of_b_in_HSE06": "-0.05 0.85 0.52", "quadrupole_coupling_eQVzz/h_MHz": {"HSE06": -31.1, "DD-PBE0": -31.1, "r²SCAN": -31.1, "PBEsol": -31.0}, "η_in_HSE06": 0.6}, {"nucleus": "⁹¹Zr", "count": 1, "place_Å": "-0.56 1.00 4.02", "from_the_nearest_atom_with_the_most_spin_Å": 4.83, "neighbours": "7 O at 2.04 to 2.37 Å", "spin_on_each_atom": {"HSE06": 0.0, "DD-PBE0": 0.0, "r²SCAN": 0.0, "PBEsol": 0.0}, "isotropic_a_MHz": {"HSE06": -1.13, "DD-PBE0": -1.22, "r²SCAN": -1.24, "PBEsol": -1.59}, "axial_b_MHz": {"HSE06": -0.2, "DD-PBE0": -0.21, "r²SCAN": -0.27, "PBEsol": -0.38}, "principal_values_in_HSE06_MHz": [-1.52, -0.97, -0.89], "axis_of_b_in_HSE06": "-0.63 0.30 0.71", "quadrupole_coupling_eQVzz/h_MHz": {"HSE06": -34.1, "DD-PBE0": -34.0, "r²SCAN": -33.6, "PBEsol": -33.2}, "η_in_HSE06": 0.44}], "agreement_between_methods": {"about": "Each is against HSE06. The overlap is 1 − Σ|s − s′|/Σ(|s| + |s′|) over all atoms, and is 1 where their spins are the same. The counts and the mean are over the shells above that have a principal value of 5 MHz or more in HSE06, and the mean is of the changes' sizes, in the principal value whose axis lies nearest to that of HSE06's largest. DD-PBE0 has nearly HSE06's share of exact exchange in this host, so their agreement is little test.", "DD-PBE0": {"overlap_of_the_atoms'_spins": 0.99, "shells_with_the_same_sign_of_a": "5 of 5", "same_strongest_shell": true, "mean_change_in_the_largest_principal_value_percent": 4}, "r²SCAN": {"overlap_of_the_atoms'_spins": 0.96, "shells_with_the_same_sign_of_a": "5 of 5", "same_strongest_shell": true, "mean_change_in_the_largest_principal_value_percent": 5}, "PBEsol": {"overlap_of_the_atoms'_spins": 0.91, "shells_with_the_same_sign_of_a": "5 of 5", "same_strongest_shell": true, "mean_change_in_the_largest_principal_value_percent": 14}}, "host_crystal": {"space_group": "P2_1/c", "primitive_cell_Å": ["5.1534 0.0000 -0.0098", "0.0000 5.2249 0.0000", "-0.8617 0.0000 5.2606"], "supercell_matrix": [[-1, -2, -1], [1, -2, 1], [-2, 1, 1]], "nearest_image_Å": 12.5}, "run_times": ["a rough start in PBEsol or PBEsol+U, an HSE06 relaxation, and the couplings in HSE06 and then in the three other methods, in VASP (144 atoms): 11,829 s on 16 vCPUs (Intel Xeon)."]}